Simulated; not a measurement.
{"formula": "C16H10HgN4O2", "space_group": "P-1", "property": "orbital make-up of the electronic states", "method": {"name": "r²SCAN+rVV10, with Löwdin's projections of the states", "program": "our DFT code", "known_error": "In our tests on 61 crystals, our DFT code and VASP agreed within 0.05 eV on a centre and 1 point on a share nine times in ten, but another choice of orbitals often changes a share by 10 to 60% of itself, and typically moves a centre by 0.1 eV, or by 0.3 for an early metal's d and 0.7 for a metal's p."}, "notes": ["Our DFT code projects the states on free atoms' orbitals, made orthogonal by Löwdin's method, and our own script averages over energy, so counts and shares are approximate.", "A shell's centre is the mean energy of the middle 80% of its filled states, over all its element's atoms, and its marks are the means around their 10% and 90% points. Its count includes its share of the bonds, so a formally empty shell has one too.", "Energies are from the valence-band top, and states are counted down to −12 eV, or −17 for Hg 5d. A shell may have gaps between its marks, so its centre is a mean and needn't be a level. Weight in a distant band can pull a mark far out, and the centre too.", "The shares of the highest filled and the lowest empty state are means over any states that are degenerate with them. Those within 0.3 eV can differ, since a flatter band nearby can outweigh that state.", "The rest of the states lies in shells that aren't named, such as most elements' outer s, or in no orbital, as between the atoms. Most metals' empty p shells aren't projected on, so their neighbours' counts and shares take in part of that weight.", "These states are calculated without spin–orbit coupling, which would split Hg 5d.", "The remaining notes are on the crystal's structure and ground state.", "In a crystal of molecules, the gap in r²SCAN+rVV10 was typically 35 to 45% narrower than by G₀W₀ in our tests."], "caution": "Some of these results are doubtful; see the notes after them.", "structure": {"cell": {"a": 4.552, "b": 7.268, "c": 10.753, "alpha": 107.92, "beta": 95.6, "gamma": 96.86}, "sites": [["Hg", "1a", 0, 0, 0], ["C", "2i", 0.0093, 0.2171, 0.7973], ["C", "2i", 0.0183, 0.6206, 0.3691], ["C", "2i", 0.0884, 0.236, 0.6772], ["C", "2i", 0.1774, 0.6608, 0.1333], ["C", "2i", 0.1963, 0.4981, 0.2987], ["C", "2i", 0.2763, 0.5191, 0.1805], ["C", "2i", 0.3187, 0.97, 0.7801], ["C", "2i", 0.3756, 0.993, 0.6541], ["O", "2i", 0.4365, 0.8569, 0.8291], ["N", "2i", 0.1212, 0.0792, 0.8428], ["N", "2i", 0.2662, 0.1168, 0.6056], ["H", "2i", 0.0475, 0.3895, 0.5388], ["H", "2i", 0.2387, 0.6775, 0.0417], ["H", "2i", 0.2792, 0.386, 0.3331], ["H", "2i", 0.421, 0.424, 0.1277], ["H", "2i", 0.481, 0.1, 0.4026]], "relaxed_in": "r²SCAN+rVV10", "starting_structure": "a measured one from the Crystallography Open Database"}, "values": {"filled_shells": {"Hg 5d": {"electrons_per_atom": 9.8, "centre_eV": -6.5, "lower_mark_eV": -8.1, "upper_mark_eV": -5.0}, "C 2p": {"electrons_per_atom": 2.6, "centre_eV": -5.26, "lower_mark_eV": -9.8, "upper_mark_eV": -1.1}, "O 2p": {"electrons_per_atom": 4.7, "centre_eV": -3.36, "lower_mark_eV": -6.7, "upper_mark_eV": -0.7}, "N 2p": {"electrons_per_atom": 3.6, "centre_eV": -4.77, "lower_mark_eV": -10.2, "upper_mark_eV": -0.9}, "H 1s": {"electrons_per_atom": 0.7, "centre_eV": -6.02, "lower_mark_eV": -9.9, "upper_mark_eV": -3.6}}, "shares_within_0.3_eV_of_the_valence_band_top_percent": {"C 2p": 64, "O 2p": 20, "N 2p": 14, "Hg 5d": 1, "the rest": 1}, "shares_within_0.3_eV_of_the_conduction_band_bottom_percent": {"C 2p": 57, "N 2p": 32, "O 2p": 5, "the rest": 6}, "shares_of_the_highest_filled_state_percent": {"C 2p": 59, "O 2p": 22, "N 2p": 16, "Hg 5d": 1, "the rest": 1}, "shares_of_the_lowest_empty_state_percent": {"C 2p": 56, "N 2p": 32, "O 2p": 5, "the rest": 8}}, "ground_state": {"method": "r²SCAN+rVV10", "program": "our DFT code", "energy_above_hull_meV_per_atom": 249, "magnetic_order": "none"}, "notes_on_the_results": {"notes": ["What a shell has below the lowest energy that is counted, as in the 2s bands of N, O and F, is left out, so its count can be short. That limit may run through a band here, so the marks and centres of N 2p may depend on it."]}, "run_times": {"this_property": ["Our DFT code, r²SCAN+rVV10 single point with density of states (33 atoms, 72 k-points, 624-point k-mesh for the density of states): 62 s on 16 vCPUs (AMD EPYC)."]}}